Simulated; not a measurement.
{"formula": "BeO", "space_group": "P4_2/mnm", "property": "point defect", "of": {"defect": "Ga on Be's site"}, "method": {"name": "r²SCAN supercell at one k-point, searched from several starting structures in PBEsol, corrected for its size, and set against HSE06's band edges", "program": "VASP 6.6.1, with our DFT code for the band edges and the permittivity, and pydefect 0.10.1 for the correction", "known_error": "Twenty donors' levels were 0.15 eV from measured ones on average, but the seven deeper than 0.1 eV were 0.4 off and the worst 1.4; formation energies were 0.5 eV off for Schottky and Frenkel pairs, nearly all in halides, and a like calculation of neutral oxygen vacancies was 0.8 eV off."}, "notes": ["Charges from +1 to −3 were calculated, in a supercell of 128 atoms whose images lie 10.7 Å apart. There, at one mean-value k-point, away from Γ, VASP relaxed 18 defect structures with PBEsol, and then, with r²SCAN, the best at each charge that the defect held. A relaxation stops, often at its first step in the second functional, once it is predicted to gain under 4 meV more in the first or 8 meV in the second, and that gain is counted. One that runs out of steps may have up to 50 meV left. The size correction (after Kumagai and Oba) uses a static permittivity of 5.7 to 7.3 by axis.", "The remaining notes are on the crystal's structure and ground state.", "A real form can lie above another if it is made at high pressure or temperature. DFT can also misrank two forms, as r²SCAN puts rutile above anatase, and hcp Co above bcc.", "The gap in r²SCAN is typically 20 to 30% too narrow, by our tests."], "caution": "Some of these results are doubtful; see the notes after them.", "structure": {"cell": {"a": 4.604, "c": 2.683}, "sites": [["Be", "4f", 0.1733, 0.1733, 0], ["O", "4g", 0.1889, 0.8111, 0]], "relaxed_in": "r²SCAN", "starting_structure": "a calculated one from the Materials Project"}, "values": {"host_band_gap_eV": 9.14, "stable_charges": [1, -1, -3], "transition_levels": [{"charges": "+1/-1", "above_valence_band_eV": 6.59, "below_conduction_band_eV": 2.55}, {"charges": "-1/-3", "above_valence_band_eV": 8.35, "below_conduction_band_eV": 0.79}], "formation_energy_with_fermi_level_at_valence_band_top_eV": {"+1": -2.45, "0": 4.28, "-1": 10.73, "-2": 19.5, "-3": 27.42}, "formation_energy_with_fermi_level_in_mid_gap_eV": 2.12, "growth_for_these_energies": {"favours_the_defect": "most", "chemical_potentials_from_elements_at_0_K_eV": {"Ga": -0.18, "Be": -2.57}, "in_equilibrium_with": ["solid GaO from our own calculations"]}, "capture_of_a_carrier": {"charge_before": -1, "captures": "hole", "zero_phonon_line_eV": 6.45, "relaxation_energy_eV": 2.03, "mean_phonon_energy_meV": 79, "huang_rhys_factor": 25.7, "classical_barrier_to_nonradiative_capture_eV": 2.39, "emission_peak_if_radiative_eV": 4.41, "emission_width_at_300_K_eV": 0.99}}, "ground_state": {"method": "r²SCAN", "program": "our DFT code", "energy_above_hull_meV_per_atom": 15, "magnetic_order": "none"}, "notes_on_the_results": {"notes": ["Aligned by the mean electrostatic potential, HSE06's valence-band top lies 0.88 eV below r²SCAN's, and its conduction-band bottom 0.15 eV above r²SCAN's, whose gap is 8.10 eV with the supercell's settings. Unless it is said below, a deep level stays put while those edges move, so its depth changes by that edge's shift.", "The level (+1/−1) takes more than one electron at once (negative U), and there the charge 0 lies 0.14 eV higher. The level (−1/−3) takes more than one electron at once (negative U), and there the charge −2 lies 0.43 eV higher.", "At a charge of +1, it has 4 O at 1.78 to 1.84 Å, where Be had 4 O at 1.61 to 1.67 Å. At a charge of −1, it has 3 O at 1.92 to 2.14 Å, where Be had 4 O at 1.61 to 1.67 Å (of which 1 O is now 2.35 Å away), and lies 0.5 Å off the site, and one O atom has moved 0.9 Å away from the defect's site. At a charge of −3, it has 2 O at 1.97 Å and 2 Be at 2.31 to 2.35 Å, where Be had 4 O at 1.61 to 1.67 Å (of which 2 O are now 2.39 to 2.73 Å away), and lies 0.3 Å off the site, and 2 O atoms have moved 0.9 Å away from the defect's site.", "At a charge of −1 the defect can capture a hole from the valence-band top, which frees 6.45 eV. The atoms then move, by 2.6 amu^½ Å in mass-weighted distance, and give 2.03 eV to phonons, so the emission peaks at 4.41 eV. Of that relaxation, 0.40 eV is the correction for the cell's size, mostly for the ions' polarisation beyond it. The motion and its forces are only those within the cell. By the forces that set off that motion, the phonons' mean energy is 79 meV, and so the Huang–Rhys factor is 26. That makes the band 0.95 eV wide at half its height in the cold, and 0.99 eV at 300 K. The two states' parabolas cross 2.4 eV up, which is the classical barrier to capture without light. Any error in HSE06's gap passes into these energies. This capture is at the level (0/−1), 6.45 eV above the valence-band top and 2.69 eV below the conduction-band bottom. That isn't among the levels above, since the state at a charge of 0 misses being stable by 0.14 eV where it comes nearest. In that state, with one unpaired electron and 62% of the atoms' spin on one Ga and one O, it has 4 O at 1.88 to 1.99 Å, where Be had 4 O at 1.61 to 1.67 Å, and lies 0.4 Å off the site. Stiff modes rule the phonons' mean energy, so the Huang–Rhys factor is a lower bound. The hole is taken from its band's edge, though by this method it first traps itself in this crystal, by 0.71 eV, which would lower the zero-phonon line by as much. In our tests in GaN, this method's emission peaks were 0.15 to 0.9 eV too low.", "O₂ is taken as no richer than at 1000 K and 1 bar, and all else is at 0 K. With the Fermi level less than 2.45 eV above the valence-band top its energy is below zero, so it would form until it had pushed the Fermi level back.", "The size correction reaches 1.9 eV, so the energy at a charge of −3 is less sure. Only the nearest neighbours are listed, so longer bonds may be left out. HSE06 often makes so wide a gap too narrow, by a few tenths of an eV or, in the widest, by over 2 eV, so levels may lie further from one edge or both than is given, and one just inside the true gap may be missed. The edges' error also passes into the formation energies of charged states, and of those with a shallow or localised carrier.", "The remaining notes are on the crystal's structure and ground state.", "The crystal lies 15 meV per atom above another structure of this formula, a measured one (COD 9008861) in space group P6_3mc."]}, "run_times": {"this_property": ["Our DFT code, r²SCAN single point (8 atoms, 160 k-points): 4 s on 4 vCPUs (AMD EPYC).", "Our DFT code, HSE06 single point with band energies (8 atoms, 108 k-points, bands at 1 k-point): 7 s on 16 vCPUs (AMD EPYC).", "Our DFT code, r²SCAN single point with band energies (8 atoms, 539 k-points, bands at 4 k-points): 5 s on 4 vCPUs (AMD EPYC).", "Our DFT code, r²SCAN DFPT Γ-point phonons, permittivity and Born charges with their ground state (8 atoms, 160 k-points, further k-points of its own for the field's response): 12 s on 4 vCPUs (AMD EPYC).", "pydefect, finite-size charge corrections, 20 runs: 2 to 3 s each on 4 vCPUs, summing to 43 s.", "Its runs, timed or not, include those on the perfect crystal, and any on an element, but not those behind its hull of competing phases."]}}